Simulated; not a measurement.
{"formula": "ScMnFeB2", "space_group": "I-4m2", "property": "magnetic ground state among collinear orders", "method": {"name": "r²SCAN", "program": "dft", "known_error": "On metals of V to Ni other than oxides and halides in our tests, it told rightly whether a magnet has a net moment or is an antiferromagnet in 82 of 96, made strong magnets' net moments 14% too large on average, and gave moments to 13 of 22 that have no magnetic order. Its competing phases and elements may have used any of our builds. Put on one zero, their energies agreed within 0.13 meV per atom in nine of ten, but about one magnetic run in fifty ended in another state."}, "notes": ["The moments are spins alone, and a site's is that within a sphere whose radius is about 0.4 of its atom's shortest bond.", "r²SCAN puts the magnetic metals Cr, Fe and Co too low in energy beside many of their compounds, so one that has been made can seem unstable, most of all where that element is among its competing phases.", "Plain r²SCAN's moments in the antiferromagnetic metals that we tested were about right where the measured ones are large, but 1 to 2 μB too high where those are about 2 μB or less. Plain r²SCAN also gives moments, small or large, to many metals that have no magnetic order."], "caution": "Some of these results are doubtful; see the notes after them.", "values": {"magnetic_order": "antiferromagnetic", "kind_of_order_is_decided_in_this_method": true, "net_moment_μB_per_formula_unit": 0.0, "site_moments_μB": {"Mn": [2.14, -2.14], "Fe": [1.86, -1.86], "B": [0.1, -0.1]}, "list_of_orders": [{"order": "the ground state's order (spins opposed in none of the Fe–Mn pairs at 2.40 Å and all at 4.58 Å)", "energy_meV_per_magnetic_atom": -26}, {"order": "spins opposed in none of the Fe–Mn pairs at 2.40 Å and half at 4.58 Å", "energy_meV_per_magnetic_atom": -9.3}, {"order": "parallel spins", "energy_meV_per_magnetic_atom": 0}, {"order": "spins opposed in half of the Fe–Mn pairs at 2.40 Å and half at 4.58 Å", "energy_meV_per_magnetic_atom": 113}, {"order": "Fe opposed to Mn (spins opposed in all of the Fe–Mn pairs at 2.40 Å and all at 4.58 Å)", "energy_meV_per_magnetic_atom": 141}]}, "structure": {"cell": {"a": 3.413, "c": 9.125}, "sites": [["Sc", "2a", 0, 0, 0], ["Mn", "2c", 0, 0.5, 0.25], ["Fe", "2d", 0, 0.5, 0.75], ["B", "4e", 0, 0, 0.3992]], "relaxed_in": "r²SCAN", "starting_structure": "a calculated one from the Alexandria database"}, "ground_state": {"method": "r²SCAN", "program": "dft", "energy_above_hull_meV_per_atom": 66}, "notes_on_the_results": {"notes": ["By their coarse meshes of k-points, the list's energies can be several meV off.", "Spins are parallel out to 3.41 Å, and opposed in all of the Fe–Mn pairs at 4.56 Å and in none of the Fe–Fe pairs at 4.83 Å. The spins form alternating (001) layers, 4.6 Å apart.", "This is the lowest state found from 16 collinear starts. The list's distances and energies, per Mn or Fe atom, are from rougher runs with fewer k-points, on the structure relaxed from parallel spins. With the two compared states relaxed and with the full k-points, this state lies 27 meV per Mn or Fe atom below parallel spins. The list leaves out further states, from +165 up."]}}